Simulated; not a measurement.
{"step": "In–H → bare In + H in a nearby bond", "site": "a dangling bond on In, backed by two As and two O", "place": "1.0 Å into the InAs from interface 1, the upper cation-terminated (001) face of InAs under Al₂O₃", "stack": "Al₂O₃ on In-terminated InAs(001)", "series": ["H that leaves one passivated site, to end in a nearby bond (at H100, a dangling bond on In, backed by two As and two O) in a stack of Al₂O₃ on In-terminated InAs(001), by the charge", "the step X–H → bare X + H in a nearby bond (X is the site's own atom), at the dangling bonds in a stack of Al₂O₃ on In-terminated InAs(001)"], "model": "The clean cell has 256 atoms and is 12.2 × 12.2 Å in the plane. It repeats 16 Å of InAs and 13 Å of amorphous Al₂O₃, with no vacuum. The cell is a periodic stack of 16 Å of InAs(001), at its own r²SCAN lattice in the plane, and 13 Å of amorphous Al₂O₃, of about 3.2 g/cm³. The channel's two faces have 34 In–O and 2 In–H bonds. The film has just enough oxygen to close every shell. The learned potentials NEP89 and PET-MAD melted the film and cooled it over about 140 ps, with restraints that kept the faces' chosen bonds, the layers and a small dipole, and kept it from crystallising. It was chosen from several such quenches for a clean gap and a weak field in the channel, in r²SCAN. r²SCAN made and undid 24 defects in it, to let it settle, and relaxed its atoms and its period. A real interface has many local structures, and this is only one model.", "method": "Plane-wave PAW DFT in our DFT code, with waves that fade out about a cutoff of 510 eV and end at 561, the one k-point (¼, ¼, ¼) and 0.01 eV of Gaussian smearing. A model of springs sketched routes for this step, with its possible partners and the sides from which they meet. A learned potential followed those, and proposed 3 routes. The meta-GGA r²SCAN took a single point at each one's top, and relaxed the ends of each, with all atoms free in a fixed lattice. It ran a climbing-image nudged elastic band of five inner images on 1 of them. That path dipped under an end, so it was run again from the dip. The screened hybrid HSE06 then relaxed that route's ends and band again. The values in the double range-separated hybrid HISS are single points on HSE06's structures. The values in the GGA RPBE are single points on r²SCAN's structures. The periodic images of each stage's fitted dipole are removed by this study's own model of layered dielectrics. Every functional's start, top and end were solved with a search for lower electronic states. This is one step at one site of one model, and another mechanism can be lower. The energies have no vibrations, tunnelling or temperature.", "known_errors": "Against 10 measured activation energies of H₂'s reaction with dangling bonds and of the H's loss, with zero-point terms, HSE06 was 0.35 eV off on average (16% of their size). That missed our marks, but beat predicting no change between like cases. The others' mean misses were: HISS 0.36 eV (17%), r²SCAN 0.39 eV (18%). At the Si and Ge of a channel, its barriers counted from H₂ in the gas were on average 0.33 eV too low (21%), and its energies to free an H atom 0.48 eV too high (18%). Some of the measured barriers count from H₂ dissolved in the oxide, which could move that first error by 0.1 eV (6%) either way. Those are all in Si, SiGe, SiC or SiO₂, and no other material's, passivant's or step's energy was checked. In 162 cases drawn at random, a wider search from another seed found a top over 0.1 eV lower in r²SCAN for 11, by up to 1.05 eV (65% of its barrier). In 124 cases, VASP's r²SCAN barrier on the same structures differed by 0.01 eV on average (0.9%).", "notes": ["In HSE06 In88 doesn't end bare, but bonded to In81 too.", "In HSE06 and r²SCAN H257 ends on As80 alone, and not midway in a bond.", "In HSE06 the program warned that an end may lie above its minimum, which would make the barrier from it too low.", "In HSE06 the path passes a well of at least 0.68 eV, so it is more than one step, and only one of its tops was climbed.", "In HSE06 the path dips at least 0.08 eV under its start on that side of the top, so the barrier from that dip is higher.", "HSE06's band came to another top than r²SCAN's, with an atom over 0.7 Å away. So their barriers differ by the route as well as by the functional, and the top's vibrations aren't those of HSE06's.", "In r²SCAN and RPBE the top is lower with more unpaired spins than the path had, and has that state's energy, without a relaxation of its own."], "conventions": "The reaction energy is the end's less the start's. Each is this route's own local minimum, with the reactants or the products side by side, and their lowest form can lie well under it. Atoms keep their numbers in the clean stack, but for added ones and the site's own H, which follow those, and z runs across the layers. Each near atom is given in one periodic image, so a bond may cross the cell's edge. An IAO charge is an atom's charge in our DFT code's intrinsic atomic orbitals.", "bonds_in_HSE06": {"broken": ["As78–In81", "As80–In88", "In84–O167", "In88–O91", "In88–H257"], "formed": ["As80–H257", "In81–In88", "In87–O167", "O91–Al113"]}, "barrier_eV": {"HSE06": 1.03, "HISS": 1.42, "r²SCAN": 1.46, "RPBE": 1.27}, "reverse_barrier_eV": {"HSE06": 0.89, "HISS": 1.14, "r²SCAN": 1.36, "RPBE": 1.32}, "reaction_energy_eV": {"HSE06": 0.14, "HISS": 0.28, "r²SCAN": 0.1, "RPBE": -0.05}, "agreement_of_the_functionals": {"all_give_the_reaction_energy_one_sign": false}, "paths": {"HSE06": {"distance_along_it_angstrom": [0.0, 2.52, 5.26, 7.31, 9.52, 11.47, 13.41], "uncorrected_energy_eV": [0.0, 0.6, -0.08, 0.75, 1.08, 0.3, 0.14], "lengths_angstrom": {"As78–In81": [2.71, 2.71, 2.68, 2.71, 2.71, 2.92, 3.3], "As80–In88": [2.63, 2.6, 2.63, 2.61, 2.74, 3.79, 3.76], "As80–H257": [3.12, 3.15, 3.25, 1.8, 1.53, 1.51, 1.52], "In81–In88": [3.8, 3.69, 3.74, 3.74, 3.58, 2.74, 2.81], "In83–H257": [4.35, 3.78, 3.65, 3.07, 2.91, 3.39, 3.37], "In84–O167": [2.31, 3.09, 3.46, 3.44, 3.23, 3.24, 3.07], "In87–O167": [2.99, 2.34, 2.25, 2.42, 2.3, 2.31, 2.27], "In88–O91": [2.22, 2.18, 2.17, 2.17, 2.16, 2.29, 3.47], "In88–H257": [1.8, 2.81, 3.71, 3.23, 2.7, 2.57, 2.46], "O91–Al113": [3.66, 3.73, 3.74, 3.72, 3.7, 3.28, 1.99]}}, "r²SCAN": {"distance_along_it_angstrom": [0.0, 0.57, 1.57, 2.52, 3.41, 4.24, 5.21], "uncorrected_energy_eV": [0.0, 0.04, 0.34, 1.57, 0.45, 0.34, 0.1], "lengths_angstrom": {"As78–In81": [2.71, 2.71, 2.72, 2.8, 2.89, 3.04, 3.25], "As80–In88": [2.64, 2.63, 2.67, 2.85, 3.44, 3.78, 3.74], "As80–H257": [3.13, 3.09, 2.83, 2.01, 1.53, 1.51, 1.52], "In81–In88": [3.81, 3.79, 3.64, 3.13, 2.77, 2.79, 2.82], "In83–H257": [4.36, 4.29, 4.15, 3.81, 3.45, 3.41, 3.38], "In84–O167": [2.32, 2.42, 3.06, 3.14, 3.15, 3.18, 3.09], "In87–O167": [2.99, 2.87, 2.42, 2.36, 2.34, 2.3, 2.28], "In88–O91": [2.23, 2.23, 2.24, 2.2, 2.31, 2.9, 3.48], "In88–H257": [1.81, 1.8, 1.75, 1.9, 2.4, 2.51, 2.43], "O91–Al113": [3.64, 3.65, 3.58, 3.31, 3.14, 2.81, 1.99]}}}, "hydrogen's_vibrations_in_r²SCAN": {"moving_atoms_with_all_others_held": ["H257"], "harmonic_modes_per_cm": {"start": [736, 895, 1572], "top": ["824i", 521, 1102], "end": [489, 514, 2075]}, "zero_point_energy_to_add_eV": {"barrier": {"H": -0.098, "D": -0.069}, "reverse_barrier": {"H": -0.09, "D": -0.064}, "reaction_energy": {"H": -0.008, "D": -0.005}}}, "rates": {"about": "Estimates as (kT/h) exp(−barrier/kT), with any zero-point term above, and with no entropy or tunnelling. They are for atoms that already lie as at that end, so the supply of a reactant isn't in them. A barrier under 0.15 eV has none, nor has a path with no top between its ends, or an end that is held or that lies over a dip. The isotope ratio is from the harmonic partition functions of the modes above. An error of 0.1 eV is a factor of 18 at 125 °C, and of 6 at 400 °C.", "forward at 125 °C": {"log10_per_second": {"HSE06": 1.1, "HISS": -3.8, "r²SCAN": -4.3, "RPBE": -1.9}, "rate_over_that_with_D_for_every_moving_H": 2.3}, "forward at 400 °C": {"log10_per_second": {"HSE06": 6.2, "HISS": 3.2, "r²SCAN": 2.9, "RPBE": 4.4}, "rate_over_that_with_D_for_every_moving_H": 1.7}, "reverse at 125 °C": {"log10_per_second": {"HSE06": 2.8, "HISS": -0.4, "r²SCAN": -3.2, "RPBE": -2.7}, "rate_over_that_with_D_for_every_moving_H": 2.4}, "reverse at 400 °C": {"log10_per_second": {"HSE06": 7.2, "HISS": 5.3, "r²SCAN": 3.6, "RPBE": 3.9}, "rate_over_that_with_D_for_every_moving_H": 1.8}}, "electrons_in_HSE06": {"gap of InAs, eV": 0.25, "start": {"iao_charges": {"H257": -0.2, "In88": 0.64, "As80": -0.29, "In83": 0.82}}, "top": {"iao_charges": {"H257": 0.03, "In88": 0.7, "As80": -0.17, "In83": 0.77}, "localised orbitals over the valence edge of InAs": [{"eV": 1.2, "spin": "both", "filling": 1.0, "largest_shares": {"In88": 0.06, "As79": 0.04, "In67": 0.04, "In83": 0.04}}]}, "end": {"iao_charges": {"H257": -0.01, "In88": 0.5, "As80": -0.09, "In83": 0.85}}}, "ends_in_HSE06": {"start": [{"atom": "H257", "bonds_angstrom": {"In88": 1.8}}, {"atom": "In88", "bonds_angstrom": {"H257": 1.8, "O91": 2.225, "O227": 2.386, "As79": 2.589, "As80": 2.633}}, {"atom": "As80", "bonds_angstrom": {"In67": 2.573, "In88": 2.633, "In72": 2.635, "In83": 2.647}, "bond_angles_degrees": [100.9, 105.1, 107.9, 113.3, 113.8, 115.0]}, {"atom": "In83", "bonds_angstrom": {"O89": 1.982, "O95": 2.149, "As73": 2.606, "As80": 2.647}, "bond_angles_degrees": [99.0, 105.1, 105.2, 105.8, 120.0, 123.0]}], "end": [{"atom": "H257", "bonds_angstrom": {"As80": 1.517}}, {"atom": "In88", "bonds_angstrom": {"O227": 2.159, "As79": 2.555, "In81": 2.815}, "bond_angles_degrees": [101.4, 107.7, 149.1]}, {"atom": "As80", "bonds_angstrom": {"H257": 1.517, "In67": 2.645, "In72": 2.678, "In83": 2.687}, "bond_angles_degrees": [101.6, 103.1, 106.2, 113.3, 114.8, 115.8]}, {"atom": "In83", "bonds_angstrom": {"O89": 1.98, "O95": 2.117, "As73": 2.591, "As80": 2.687}, "bond_angles_degrees": [101.2, 101.6, 103.0, 105.0, 121.2, 126.6]}]}, "near_atoms_in_HSE06_angstrom": {"start": {"H257": [-1.38, 0.76, 0.47], "As80": [1.2, 0.56, -1.28], "O126": [0.11, 0.77, 2.43], "O89": [1.27, -1.81, 1.58], "In88": [-0.42, 2.21, -0.02], "Al247": [0.17, -1.0, 2.58], "In72": [-0.53, -0.96, -2.56], "In83": [2.59, -1.0, 0.35], "O99": [-3.24, 0.6, 1.73], "Al200": [-1.68, 1.12, 2.41], "As77": [-2.17, -2.42, -0.98], "O228": [-1.47, -1.62, 2.65], "O91": [1.35, 2.96, 1.09], "Al151": [1.09, 2.25, 2.67], "O227": [-1.32, 2.86, 2.1], "In87": [-3.92, -0.93, 0.44], "In67": [2.61, 2.05, -2.82], "O95": [3.97, -0.23, 1.81], "As79": [-2.14, 3.71, -1.24], "As73": [4.02, -2.52, -1.21], "Al113": [3.91, 1.13, 2.95], "Al185": [-4.46, 1.82, 2.03], "O190": [0.79, 3.72, 3.63], "Al188": [-0.97, 4.0, 3.36], "In81": [2.38, 4.71, 0.54], "O167": [-5.86, 0.76, 1.95], "As78": [1.02, -5.73, -0.99], "In70": [-0.53, 5.14, -2.7], "In84": [5.53, 2.2, 0.35], "Al192": [5.61, -0.84, 2.4]}, "top, those over 0.1 Å from the start": {"H257": [0.0, 0.0, 0.0], "As80": [0.95, 0.49, -1.09], "O126": [0.03, 0.88, 2.32], "O89": [1.29, -1.69, 1.64], "In88": [-0.29, 2.69, -0.02], "Al247": [0.11, -0.91, 2.57], "In72": [-0.72, -0.99, -2.62], "In83": [2.69, -1.02, 0.41], "O99": [-2.87, 0.92, 1.32], "Al200": [-1.69, 1.38, 2.52], "As77": [-2.33, -2.33, -0.9], "O91": [1.48, 3.12, 1.14], "O227": [-1.22, 3.04, 2.04], "In87": [-4.05, -0.88, 0.62], "In67": [2.52, 2.28, -2.78], "O95": [4.17, -0.3, 1.81], "As79": [-2.32, 3.74, -1.24], "As73": [3.96, -2.59, -1.17], "Al113": [3.95, 1.03, 2.94], "Al185": [-4.33, 1.78, 1.91], "Al188": [-0.89, 4.07, 3.4], "In81": [2.26, 5.07, 0.78], "O167": [-5.27, 0.33, 2.15], "As78": [0.86, -5.66, -1.01], "In70": [-0.71, 5.22, -2.71], "In84": [5.43, 2.42, 0.21], "Al192": [5.75, -0.95, 2.56]}, "end, those over 0.1 Å from the start": {"H257": [0.24, 1.29, -0.31], "As80": [1.1, 0.46, -1.25], "O126": [0.03, 0.85, 2.41], "O89": [1.34, -1.64, 1.7], "In88": [-0.31, 3.63, 0.2], "In72": [-0.77, -0.95, -2.56], "In83": [2.67, -0.94, 0.42], "O99": [-2.88, 0.94, 1.3], "Al200": [-1.67, 1.37, 2.47], "As77": [-2.32, -2.33, -0.87], "O91": [2.49, 2.12, 1.59], "Al151": [1.29, 2.05, 2.82], "O227": [-1.29, 3.07, 2.05], "In87": [-4.05, -0.84, 0.64], "In67": [2.43, 2.19, -2.75], "O95": [4.18, -0.16, 1.68], "As79": [-2.31, 3.86, -1.38], "As73": [3.91, -2.51, -1.23], "Al113": [3.83, 1.23, 2.76], "Al185": [-4.31, 1.83, 1.92], "O190": [0.91, 3.65, 3.55], "Al188": [-0.84, 4.04, 3.42], "In81": [2.38, 4.21, 0.8], "O167": [-5.27, 0.38, 2.11], "As78": [1.0, -5.64, -1.04], "In70": [-0.63, 5.4, -2.76], "In84": [5.51, 2.38, 0.28], "Al192": [5.68, -0.85, 2.51]}}, "run_times": ["r²SCAN relaxation in our DFT code (256 atoms): 126 s on 16 vCPUs (AMD EPYC).", "r²SCAN single point with a search for lower states in our DFT code, 4 runs (256 atoms): 129 to 701 s each on 32 vCPUs (AMD EPYC, Intel Xeon).", "sketches of the reaction's routes from a model of springs: 4 s on 2 vCPUs (AMD EPYC).", "searches for saddles and their ends with a learned potential, and not DFT (256 atoms): 29 s on one shared H100.", "r²SCAN single point in our DFT code, 3 runs (256 atoms): 96 to 118 s each on 16 vCPUs (Intel Xeon).", "r²SCAN relaxation of a reaction's end in our DFT code, 8 runs (256 atoms): 162 to 888 s each on 16 vCPUs (AMD EPYC, AMD EPYC 9755, Intel Xeon).", "r²SCAN elastic band in our DFT code, 2 runs (256 atoms): 1,188 to 2,283 s each on 32 vCPUs (Intel Xeon).", "HSE06 relaxation in our DFT code (256 atoms): 28 s on one H100.", "HSE06 single point with a search for lower states in our DFT code (256 atoms): 52 s on one H200.", "HSE06 relaxation of a reaction's end in our DFT code, 2 runs (256 atoms): 198 to 278 s each on 32 vCPUs (AMD EPYC).", "HSE06 elastic band in our DFT code (256 atoms): 402 s on one H100.", "HSE06 single point with a search for lower states in our DFT code, 3 runs (256 atoms): 50 to 61 s each on one H100.", "HISS single point with a search for lower states in our DFT code, 3 runs (256 atoms): 64 to 87 s each on one H100.", "HISS single point with a search for lower states in our DFT code (256 atoms): 79 s on one H200.", "RPBE single point with a search for lower states in our DFT code, 3 runs (256 atoms): 96 to 232 s each on 32 vCPUs (AMD EPYC, Intel Xeon).", "RPBE single point with a search for lower states in our DFT code (256 atoms): 12 s on one H100.", "r²SCAN displacements of hydrogen in our DFT code, 3 runs (256 atoms): 245 to 337 s each on 16 vCPUs (AMD EPYC, Intel Xeon)."]}